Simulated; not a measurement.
{"formula": "Y2NiAlSi", "space_group": "Imm2", "property": "optical response and colour of a metal", "method": {"name": "r²SCAN", "program": "dft", "known_error": "In our tests on 21 metals, its reflectance near 633 nm missed the measured one by 4 percentage points in the median, but by 19 to 28 in copper, TiN and AuAl₂, and in an earlier test by 38 in VN."}, "notes": ["The spectrum is that of independent particles, without local fields or spin–orbit coupling. The free electrons' damping isn't calculated, but taken as 0.1 eV. The transitions between bands are smeared by 0.1 eV, and their lifetimes, which would smooth peaks and dips, are left out.", "A reflectance is a flat surface's at normal incidence, and the colour is that of its mirror reflection in daylight. They and ε are means over polarisations. The film is free-standing and has that mean ε, and the sunlight is AM1.5G. The sphere is far smaller than the wavelength, and a value for a range is a mean over photon energy.", "These are the figures of the magnetic order that is given, and can change much with that order. The plasma energy and colour can be far off if the moments are false.", "The lowest plasmon is taken as the first energy at which ε₁ rises through zero with an ε₂ under 2, or under 5 if that zero is sharp. The strongest peak of energy loss can lie far higher. Over 8 eV ε₁ often grazes zero, so the plasmon can be many eV wide, and another zero could have counted. Its energy hasn't been tested against measurement."], "caution": "The crystal's structure or ground state is in some doubt; see the notes after the results.", "values": {"unscreened_plasma_energy_of_free_electrons_eV": 3.43, "least_unscreened_plasma_energy_over_polarisations_eV": 2.04, "polarisation_of_plasmon_and_onset": "along c", "lowest_plasmon_eV": 14.62, "interband_onset_eV": null, "reflectance_percent": {"450 nm": 46, "550 nm": 50, "633 nm": 57, "650 nm": 58}, "permittivity_at_633_nm": {"ε1": -3.9, "ε2": 16}, "interband_ε2": {"0.5 eV": 52, "0.75 eV": 51, "1 eV": 38, "1.25 eV": 28, "1.5 eV": 23, "2 eV": 16, "3 eV": 12, "5 eV": 7.5}, "plasmonic_quality_−ε1/ε2_at_633_nm": 0.24, "colour_CIELAB": {"L*": 77, "a*": 4, "b*": 5, "C*": 6}, "sunlight_absorbed_by_an_opaque_piece_percent": 43, "daylight_through_a_10_nm_film_percent": 32, "width_of_hyperbolic_range_eV": 0.0, "absorption_of_a_small_sphere_in_water_um2_per_um3": {"400 to 700 nm": 19, "700 to 1350 nm": 4.9}, "mean_interband_ε2_from_800_to_2500_nm": 38}, "structure": {"cell": {"a": 4.026, "b": 8.747, "c": 5.599}, "sites": [["Y", "4d", 0, 0.2938, 0], ["Ni", "2a", 0, 0, 0.2923], ["Al", "2b", 0, 0.5, 0.5126], ["Si", "2a", 0, 0, 0.7177]], "relaxed_in": "r²SCAN", "starting_structure": "a calculated one from the Open Quantum Materials Database"}, "ground_state": {"method": "r²SCAN", "program": "dft", "energy_above_hull_meV_per_atom": 110, "magnetic_order": "ferromagnetic", "kind_of_order_is_decided_in_this_method": false}, "notes_on_the_results": {"notes": ["The free electrons' plasma energy is 3.43 eV (3.5 along a, 2.0 along b and 4.3 along c). The plasmon is given for light polarised along c, where the crystal conducts best. With the transitions between bands, the lowest plasmon lies at 14.62 eV, where that polarisation's ε₁ rises through zero and ε₂, with the free electrons' part, is 0.37.", "Up to 8 eV, the mean ε₂ of the transitions between bands has a local peak of 56 at 0.6 eV. For light polarised along c, the ε₂ of the transitions between bands is already over 1 at 0.3 eV, the lowest energy that is looked at, so no onset is given. A clear window, in which it stays under 1 just above the plasmon, is looked for only where the plasmon lies under 5 eV.", "At 633 nm, by axis, ε is −6.1 + 11i along a, 1.7 + 19i along b and −7.4 + 19i along c. Depending on the polarisation, it reflects 58% along a, 51% along b and 62% along c, a contrast of 10 points by the unrounded values.", "The absorption of a small sphere of it in water has no strong, clear peak between 0.5 and 5 eV, but rises to 67 μm² per μm³ by 5 eV. The sphere's plasmon needs ε₁ near −3.5 and a small ε₂.", "From 0.3 eV, the lowest energy that is looked at, to 4.67 eV, ε₁ is negative for one polarisation and positive for another. But to count as hyperbolic it has to be larger in size than ε₂ in both, and no such range is 0.05 eV wide. Within that stretch it comes nearest at 1.39 eV, where ε is −12 + 27i along a, 9.4 + 21i along b and −11 + 28i along c.", "The remaining notes are on the crystal's structure and ground state.", "The magnetic order is undecided, since a rougher run with opposed spins, which are slight within the atomic spheres, ended near or below parallel spins and wasn't followed up. DFT often gives a metal weak moments that the real one lacks, so this one's may not be real."]}, "run_times": {"this_property": ["r²SCAN single point with independent-particle optics (5 atoms, 864 k-points, 432-point k-mesh for the optics, 69 bands, k·p interpolation between the k-points, spin-polarised): 2.2 min on 4 vCPUs (AMD EPYC)."]}}